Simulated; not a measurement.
{"formula": "Ru2FeAl", "space_group": "P4/mmm", "property": "orbital make-up of the electronic states", "method": {"name": "r²SCAN, with Löwdin's projections of the states", "program": "our DFT code", "known_error": "In our tests on 61 crystals, our DFT code and VASP agreed within 0.05 eV on a centre and 1 point on a share nine times in ten, but another choice of orbitals often changes a share by 10 to 60% of itself, and typically moves a centre by 0.1 eV, or by 0.3 for an early metal's d and 0.7 for a metal's p."}, "notes": ["Our DFT code projects the states on free atoms' orbitals, made orthogonal by Löwdin's method, and our own script averages over energy, so counts and shares are approximate.", "A shell's centre is the mean energy of the middle 80% of its filled states, over all its element's atoms, and its marks are the means around their 10% and 90% points. Its count includes its share of the bonds, so a formally empty shell has one too.", "Energies are from the Fermi level, and states are counted down to −12 eV, or −17 for Al 3p. A shell may have gaps between its marks, so its centre is a mean and needn't be a level. Weight in a distant band can pull a mark far out, and the centre too.", "Densities of states are of both spins, and are converged to about 5%, except beside narrow peaks and in dips. Those at the Fermi level are averaged over about 0.1 eV, so beside a steep edge they take in its tail.", "The rest of the states lies in shells that aren't named, such as most elements' outer s, or in no orbital, as between the atoms. Most metals' empty p shells aren't projected on, so their neighbours' counts and shares take in part of that weight.", "The remaining notes are on the crystal's structure and ground state.", "r²SCAN puts the magnetic metals Cr, Fe and Co too low in energy beside many of their compounds, so one that has been made can seem unstable, most of all where that element is among its competing phases.", "r²SCAN can give a metal moments that are too large, or that the real one lacks, and can choose the wrong order."], "structure": {"cell": {"a": 4.194, "c": 2.961}, "sites": [["Ru", "2e", 0, 0.5, 0.5], ["Fe", "1a", 0, 0, 0], ["Al", "1c", 0.5, 0.5, 0]], "relaxed_in": "r²SCAN", "starting_structure": "a calculated one from the Alexandria database"}, "values": {"filled_shells": {"Ru 4d": {"electrons_per_atom": 7.5, "centre_eV": -2.52, "lower_mark_eV": -5.0, "upper_mark_eV": -0.6}, "Fe 3d": {"electrons_per_atom": 6.4, "centre_eV": -3.35, "lower_mark_eV": -5.1, "upper_mark_eV": -1.2}, "Al 3p": {"electrons_per_atom": 2.2, "centre_eV": -3.68, "lower_mark_eV": -6.5, "upper_mark_eV": -1.1}}, "states_at_the_fermi_level_per_eV_per_atom": 0.66, "mean_states_per_eV_per_atom_in_ranges_from_the_fermi_level": {"−1.5 to 0 eV": 1.04, "−0.3 to 0 eV": 0.64, "0 to 0.3 eV": 0.54, "0 to 1.5 eV": 0.6}, "shares_at_the_fermi_level_percent": {"Ru 4d": 71, "Fe 3d": 18, "Al 3p": 4, "the rest": 7}, "states_at_the_fermi_level_per_eV_per_atom_of_its_element": {"Ru 4d": 0.93, "Fe 3d": 0.47, "Al 3p": 0.1}}, "ground_state": {"method": "r²SCAN", "program": "our DFT code", "energy_above_hull_meV_per_atom": 8, "magnetic_order": "antiferromagnetic"}, "notes_on_the_results": {"notes": ["Within 1.5 eV of the Fermi level the density of states, per eV and atom and averaged over about 0.1 eV, is highest (1.37) at the lower end of that range. Within 1.5 eV of the Fermi level it is lowest (0.36) at +0.50 eV.", "The remaining notes are on the crystal's structure and ground state.", "The crystal lies 8 meV per atom above another structure of this formula, one built by analogy with a form of Ru₂FeGa, in space group Fm-3m."]}, "run_times": {"this_property": ["Our DFT code, r²SCAN single point with density of states (16 atoms, 243 k-points, 1,536-point k-mesh for the density of states, spin-polarised): 34 s on 16 vCPUs (AMD EPYC)."]}}